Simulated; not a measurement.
{"material": "amorphous SiO₂/largely crystalline HfO₂ with an oxide layer of 75% W and 25% Y", "family": "dipole layers between amorphous silica and largely crystalline hafnia", "design": {"dopant": "Y", "codopant": "W", "share": 75}, "added_cations_1e14_per_cm2": {"W": 5.44, "Y": 1.81}, "method": "Learned potentials made this structure. NEP89 quenched the two films, and PET-MAD relaxed them, and then, with every mass set to 25 u, melted the middle of the stack at 5000 K, held it at 3200 K for 4.5 ps, cooled it to 1400 K in 9 ps and then to 100 K, and relaxed it. r²SCAN at 500 eV (PAW, Γ point, dipole correction) then relaxed it for up to 12 steps, towards 0.12 eV/Å. Atoms tagged 0 stayed where the potentials put them, and those tagged 2 moved as one body. The undoped stacks' and crystalline oxides' values were calculated beforehand in the DFT code, with the same PAW files. A threshold shift is the vacuum step of a blank, which is the same stack with a layer of HfO₂, less this stack's.", "check_against_measurements": "This method missed its check: for six elements, differences between mean shifts were 0.32 V off, where 0.25 was allowed and predicting no change gives 0.44. That supports a large change's direction, and not its size. The other quantities are unchecked. No measured shift was compared for W. Measured with Y alone, in other stacks: −0.14 V for 0.1 nm of its oxide, and −0.22 V for 0.7 nm (Zheng et al., IEEE Transactions on Electron Devices, 2022).", "limits": "There is no silicon channel, gate metal or fixed charge, and the layer was put at the interface by hand. The potentials have no explicit long-range electrostatics. PET-MAD's energies favour large dipoles more than r²SCAN's do, so it probably exaggerates differences between layers. The slab's free faces can set its gap. The melt's height is fixed by an assumed volume for each oxide, which the added thickness mostly repeats.", "note": "This is one small glass. Its step scatters from glass to glass by 0.6 to 1.2 V, depending on the layer, so only the mean of many is a prediction. A state's shares are as the DFT code divides it among the atoms, and another division would give other shares.", "zero_of_the_shifts": "The blank only adds HfO₂ to HfO₂, which should shift nothing, yet its vacuum step lies 0.26 ± 0.05 V from that of the stack with no layer, for an unknown cause. So the zero of these shifts is unsure by about that much, and those from the blank were mostly more negative than the measured ones. This layer's mean shift is negative from the blank and positive from the stack with no layer, so the calculation doesn't show which way it moves a threshold.", "threshold_shift_of_all_cells_V": {"mean": -0.235, "standard_error": 0.076, "cells": 127, "mean_from_the_stack_with_no_layer": 0.027}, "r2SCAN": {"vacuum_step_hafnia_less_silica_eV": -0.233, "slab_gap_eV": 3.193, "highest_filled_state_shares": {"Si": 0.0, "O": 0.95, "Hf": 0.05, "W": 0.0, "Y": 0.0}, "lowest_empty_state_shares": {"Si": 0.0, "O": 0.39, "Hf": 0.06, "W": 0.55, "Y": 0.0}, "threshold_shift_V": -0.164, "largest_force_left_eV_per_angstrom": 0.051, "dopants": {"W": {"effective_coordination_number": 4.19, "oxygen_bond_angstrom": 1.813, "share_of_its_oxygens_on_Si": 0.07, "share_of_its_oxygens_on_Hf": 0.63}, "Y": {"effective_coordination_number": 5.38, "oxygen_bond_angstrom": 2.274, "share_of_its_oxygens_on_Si": 0.25, "share_of_its_oxygens_on_Hf": 0.42}}, "Si_O_Si_bridges": 46, "oxygens_on_one_Si": 4, "O_O_bonds": 0}, "structure_from_the_learned_potentials": {"cell_angstrom": [10.5, 10.5, 31.0], "elements": "Si O O Si Si Si Si O O Si Si O Si O O O O O O Si O O Si O O O O Si O Si O Si O O O O O O Si O O O Si O Si O Si Si O Si O Si Si O O Si O O O O O O O Si O Si O O O O O O O O O O Hf O O O O O O Hf Hf O Hf Hf Hf Hf O Hf O O Hf Hf Hf O O O O O O Hf Hf O O O O O O O Hf O O Hf O O O O O Hf O Hf O O O O O O O Hf O Hf O Hf Hf O O O Hf O Hf Hf O O O O W O O W O Y O O O O W O O W Y W O O O W O O O O O", "tags": "11100111110010101000110110011010100010101011100001110010100110110111010111121121121111111211121121112122112111212211122121112212122112112111221111111111111111111111111111111", "positions_angstrom": [[7.829, 0.619, 13.082], [4.035, 4.162, 10.62], [3.892, 7.685, 11.418], [3.596, 3.694, 6.48], [5.059, 10.08, 8.299], [6.806, 3.425, 13.539], [2.674, 6.72, 11.891], [8.194, 0.292, 11.536], [7.807, 5.322, 16.557], [1.264, 9.398, 12.868], [6.963, 6.134, 8.067], [6.933, 4.547, 8.357], [9.358, 9.862, 10.87], [4.485, 0.013, 5.089], [5.521, 4.192, 12.892], [4.47, 0.942, 7.603], [2.144, 0.157, 12.224], [0.477, 1.61, 7.746], [4.698, 9.013, 7.152], [1.615, 8.083, 6.938], [3.241, 5.4, 12.741], [10.268, 5.893, 9.174], [4.222, 6.594, 6.432], [9.106, 0.794, 13.988], [7.925, 3.695, 10.568], [10.227, 4.294, 7.089], [6.672, 10.283, 8.466], [4.838, 8.98, 11.162], [3.576, 2.472, 12.586], [5.058, 1.201, 6.086], [8.204, 4.129, 13.062], [3.952, 9.093, 5.688], [10.04, 0.065, 9.594], [4.401, 7.62, 5.152], [2.312, 8.982, 5.729], [0.42, 6.954, 6.866], [1.74, 7.82, 12.671], [8.428, 6.353, 7.364], [4.215, 2.997, 9.492], [5.656, 6.439, 7.175], [10.389, 9.488, 12.04], [4.059, 3.789, 8.027], [3.419, 1.064, 11.712], [3.404, 1.678, 10.153], [7.17, 3.235, 9.237], [4.502, 2.638, 5.635], [7.608, 0.792, 7.567], [0.862, 3.185, 7.564], [8.03, 2.126, 8.438], [7.488, 7.508, 10.736], [0.98, 9.632, 14.475], [0.77, 4.973, 10.054], [9.959, 5.845, 7.605], [2.048, 3.235, 6.463], [8.706, 8.478, 10.359], [10.395, 0.1, 8.0], [6.782, 6.996, 9.392], [1.39, 3.783, 8.99], [3.802, 5.15, 5.831], [4.506, 9.436, 9.64], [4.606, 10.422, 11.924], [8.996, 0.065, 7.138], [10.264, 4.523, 11.279], [4.037, 4.035, 12.239], [0.916, 9.347, 7.739], [8.666, 4.687, 11.602], [5.765, 2.522, 9.58], [6.332, 8.399, 11.465], [6.688, 1.162, 6.251], [1.88, 5.986, 10.662], [2.917, 7.122, 7.347], [8.093, 6.221, 11.535], [4.069, 0.132, 22.05], [1.537, 0.917, 21.708], [9.178, 7.676, 22.045], [6.753, 0.337, 25.911], [0.142, 4.012, 19.592], [7.876, 1.204, 19.298], [8.682, 6.114, 24.271], [1.316, 3.658, 21.325], [3.617, 5.555, 20.899], [9.947, 4.073, 23.529], [2.107, 10.43, 16.785], [6.324, 0.681, 17.852], [7.434, 3.208, 20.003], [5.875, 7.159, 14.719], [3.238, 0.78, 20.405], [2.788, 7.813, 20.607], [0.124, 2.436, 22.464], [5.28, 5.914, 24.78], [9.252, 3.009, 21.033], [5.533, 2.419, 23.002], [7.352, 6.568, 20.267], [3.593, 9.505, 24.739], [6.696, 10.419, 21.108], [10.35, 6.019, 22.943], [7.619, 7.692, 23.565], [3.98, 2.824, 21.397], [1.016, 3.543, 13.567], [8.79, 10.419, 21.218], [6.665, 4.915, 25.754], [5.924, 4.568, 20.416], [0.385, 7.615, 24.035], [5.513, 9.956, 24.72], [2.12, 5.983, 17.634], [6.508, 8.468, 21.933], [7.426, 2.78, 23.821], [6.375, 6.036, 23.082], [10.13, 5.581, 20.821], [3.82, 7.574, 22.424], [2.005, 2.577, 23.655], [2.067, 4.373, 18.951], [2.757, 0.649, 23.483], [6.078, 7.984, 24.891], [0.836, 7.551, 16.356], [7.944, 3.26, 16.772], [0.315, 1.764, 19.311], [6.398, 0.369, 23.103], [4.638, 4.201, 23.757], [8.471, 8.093, 15.491], [3.526, 6.645, 25.283], [2.813, 4.123, 22.63], [6.583, 2.005, 21.336], [10.097, 7.447, 20.081], [8.561, 9.371, 24.182], [9.905, 0.905, 23.626], [3.215, 7.73, 17.176], [8.917, 2.501, 25.86], [4.177, 5.296, 17.916], [1.853, 5.74, 23.248], [4.473, 1.391, 24.307], [9.41, 6.523, 16.618], [9.587, 10.429, 17.681], [8.195, 1.03, 24.741], [3.428, 8.747, 14.748], [10.224, 9.392, 22.898], [8.319, 4.156, 24.956], [3.281, 2.164, 18.661], [2.808, 9.532, 19.744], [0.044, 9.427, 19.835], [2.476, 7.772, 24.038], [1.471, 9.704, 23.787], [4.079, 4.093, 19.513], [5.494, 6.484, 21.378], [8.801, 7.48, 18.432], [5.057, 7.656, 19.716], [9.768, 2.985, 15.882], [6.268, 2.894, 18.197], [0.677, 4.059, 15.142], [4.051, 3.276, 16.215], [0.082, 5.364, 17.802], [3.223, 1.894, 16.84], [10.098, 5.489, 14.955], [10.273, 0.732, 15.702], [1.609, 2.241, 15.957], [1.451, 7.058, 19.278], [7.7, 1.299, 16.543], [6.245, 9.472, 16.505], [2.268, 8.783, 16.019], [6.258, 7.024, 17.387], [4.588, 0.751, 16.66], [9.643, 0.42, 19.387], [5.488, 5.349, 16.101], [6.821, 8.612, 15.089], [6.619, 3.609, 15.14], [5.234, 0.492, 19.66], [7.077, 9.424, 19.069], [6.783, 7.641, 18.932], [2.11, 4.977, 15.838], [6.8, 1.867, 13.116], [6.96, 9.8, 13.721], [8.827, 3.678, 18.583], [1.124, 8.001, 21.657]]}, "structure_after_r2SCAN": {"cell_angstrom": [10.5, 10.5, 31.0], "elements": "Si O O Si Si Si Si O O Si Si O Si O O O O O O Si O O Si O O O O Si O Si O Si O O O O O O Si O O O Si O Si O Si Si O Si O Si Si O O Si O O O O O O O Si O Si O O O O O O O O O O Hf O O O O O O Hf Hf O Hf Hf Hf Hf O Hf O O Hf Hf Hf O O O O O O Hf Hf O O O O O O O Hf O O Hf O O O O O Hf O Hf O O O O O O O Hf O Hf O Hf Hf O O O Hf O Hf Hf O O O O W O O W O Y O O O O W O O W Y W O O O W O O O O O", "tags": "11100111110010101000110110011010100010101011100001110010100110110111010111121121121111111211121121112122112111212211122121112212122112112111221111111111111111111111111111111", "positions_angstrom": [[8.018, 0.737, 13.026], [4.148, 4.203, 10.615], [3.994, 7.696, 11.377], [3.596, 3.694, 6.48], [5.059, 10.08, 8.299], [6.949, 3.485, 13.527], [2.773, 6.746, 11.852], [8.296, 0.34, 11.485], [8.287, 5.498, 16.314], [1.386, 9.444, 12.801], [6.963, 6.134, 8.067], [6.933, 4.547, 8.357], [9.438, 9.868, 10.86], [4.485, 0.013, 5.089], [5.633, 4.244, 12.925], [4.47, 0.942, 7.603], [2.234, 0.194, 12.121], [0.477, 1.61, 7.746], [4.698, 9.013, 7.152], [1.615, 8.083, 6.938], [3.371, 5.453, 12.705], [10.308, 5.91, 9.166], [4.222, 6.594, 6.432], [9.349, 1.002, 13.827], [7.995, 3.71, 10.546], [10.227, 4.294, 7.089], [6.672, 10.283, 8.466], [4.916, 9.012, 11.156], [3.734, 2.495, 12.564], [5.058, 1.201, 6.086], [8.329, 4.191, 13.03], [3.952, 9.093, 5.688], [10.107, 0.079, 9.592], [4.401, 7.62, 5.152], [2.312, 8.982, 5.729], [0.42, 6.954, 6.866], [1.856, 7.861, 12.634], [8.428, 6.353, 7.364], [4.264, 3.027, 9.49], [5.656, 6.439, 7.175], [10.474, 9.492, 12.028], [4.059, 3.789, 8.027], [3.525, 1.103, 11.679], [3.445, 1.725, 10.134], [7.2, 3.245, 9.241], [4.502, 2.638, 5.635], [7.608, 0.792, 7.567], [0.862, 3.185, 7.564], [8.03, 2.126, 8.438], [7.544, 7.538, 10.704], [1.212, 9.754, 14.41], [0.826, 4.997, 10.039], [9.959, 5.845, 7.605], [2.048, 3.235, 6.463], [8.777, 8.494, 10.34], [10.395, 0.1, 8.0], [6.809, 7.029, 9.373], [1.39, 3.783, 8.99], [3.802, 5.15, 5.831], [4.512, 9.456, 9.645], [4.711, 10.465, 11.902], [8.996, 0.065, 7.138], [10.338, 4.55, 11.266], [4.16, 4.075, 12.234], [0.916, 9.347, 7.739], [8.743, 4.723, 11.557], [5.803, 2.528, 9.59], [6.415, 8.444, 11.45], [6.688, 1.162, 6.251], [1.953, 6.001, 10.638], [2.917, 7.122, 7.347], [8.15, 6.242, 11.479], [4.574, 0.386, 21.89], [2.048, 1.184, 21.527], [9.694, 7.953, 21.871], [7.259, 0.613, 25.734], [0.628, 4.269, 19.419], [8.371, 1.452, 19.153], [9.188, 6.389, 24.093], [1.812, 3.94, 21.157], [4.1, 5.817, 20.715], [10.453, 4.349, 23.352], [2.658, 10.632, 16.598], [6.796, 0.903, 17.708], [7.918, 3.479, 19.858], [6.186, 7.324, 14.628], [3.737, 1.001, 20.242], [3.291, 8.024, 20.43], [0.626, 2.716, 22.299], [5.786, 6.189, 24.603], [9.739, 3.266, 20.871], [6.036, 2.696, 22.828], [7.85, 6.783, 20.074], [4.099, 9.781, 24.561], [7.216, 10.676, 20.944], [10.856, 6.297, 22.769], [8.125, 7.967, 23.387], [4.464, 3.077, 21.227], [1.384, 3.659, 13.423], [9.312, 10.706, 21.077], [7.171, 5.191, 25.577], [6.389, 4.808, 20.278], [0.891, 7.89, 23.857], [6.019, 10.232, 24.543], [2.582, 6.205, 17.425], [7.027, 8.725, 21.746], [7.932, 3.056, 23.644], [6.881, 6.312, 22.896], [10.628, 5.854, 20.635], [4.338, 7.828, 22.245], [2.51, 2.852, 23.478], [2.55, 4.608, 18.768], [3.263, 0.924, 23.306], [6.584, 8.26, 24.713], [1.282, 7.727, 16.212], [8.368, 3.484, 16.647], [0.825, 2.046, 19.136], [6.904, 0.645, 22.926], [5.144, 4.476, 23.58], [8.856, 8.284, 15.364], [4.032, 6.921, 25.105], [3.314, 4.396, 22.466], [7.069, 2.262, 21.16], [10.622, 7.721, 19.902], [9.067, 9.647, 24.004], [10.411, 1.181, 23.448], [3.704, 7.906, 16.849], [9.423, 2.776, 25.683], [4.65, 5.567, 17.789], [2.359, 6.015, 23.071], [4.979, 1.667, 24.13], [9.884, 6.723, 16.431], [10.102, 10.67, 17.562], [8.701, 1.305, 24.564], [3.748, 9.016, 14.444], [10.731, 9.67, 22.733], [8.825, 4.432, 24.778], [3.727, 2.368, 18.522], [3.35, 9.747, 19.574], [0.553, 9.706, 19.707], [2.982, 8.048, 23.861], [1.977, 9.979, 23.609], [4.539, 4.32, 19.355], [5.996, 6.725, 21.2], [9.329, 7.69, 18.249], [5.588, 7.9, 19.516], [10.166, 3.213, 15.724], [6.736, 3.131, 18.068], [1.103, 4.242, 14.992], [4.403, 3.536, 16.124], [0.558, 5.543, 17.598], [3.644, 2.098, 16.7], [10.559, 5.693, 14.752], [10.535, 0.969, 15.536], [2.001, 2.439, 15.846], [1.954, 7.305, 19.072], [8.217, 1.486, 16.415], [6.62, 9.664, 16.48], [2.686, 9.0, 15.795], [6.816, 7.237, 17.191], [5.098, 1.067, 16.494], [10.144, 0.702, 19.253], [5.898, 5.545, 15.991], [7.16, 8.736, 15.081], [6.888, 3.7, 15.126], [5.747, 0.716, 19.5], [7.644, 9.651, 18.941], [7.311, 7.878, 18.754], [2.553, 5.172, 15.645], [6.932, 1.933, 13.091], [7.228, 9.912, 13.712], [9.29, 3.928, 18.423], [1.643, 8.246, 21.474]]}, "run_times": ["melt and quench of 2 cells with the learned potential PET-MAD, 64 runs (173 atoms): 2,105 to 6,368 s each on 4 vCPUs (AMD EPYC, Intel Xeon).", "r²SCAN relaxation, 128 runs (173 atoms): 142 to 796 s each on 16 vCPUs (AMD EPYC, Intel Xeon).", "HSE06 single point, 4 runs (173 atoms): 520 to 941 s each on 16 vCPUs (AMD EPYC, Intel Xeon)."]}